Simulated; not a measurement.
{"series": "Substitutes for As, and its vacancy, at the perfect screw dislocation (glide set) in GaAs", "what_changes": "the defect", "about": "These values are gathered from the members' own records, and the series may have further members that aren't given here. A pair of members is compared in the methods that have both. The methods disagree on it if two put it in opposite orders, each by more than any stated margin, and it's otherwise too close to tell if one is within that margin. Signs are counted likewise. A percentage is null where the mean size is within the margin. Agreement between methods doesn't show that they're right.", "quantities": [{"quantity": "the binding energy at the best place found, with the Fermi level at mid-gap unless a note says otherwise, in eV (positive for attraction)", "methods_and_checks": ["Plane-wave PAW DFT, on periodic arrays of dislocations 1 to 4 nm apart. r²SCAN relaxed the structures, and the other methods are single points. This kind of calculation missed its small check against measurements. In Si, r²SCAN binds neutral O 44% and neutral B 90% more strongly than measured, and neutral Au 53% more weakly, though measurements average over sites. A weaker check of sites, mostly against images of nitride alloys, passed with 9 of 10: in eight cases in GaN, AlN and diamond (four from one experiment) r²SCAN puts the solute on the observed side of the core, as its size alone would, and in GaN it picks the dislocation that gathers more Al, but not the one that gathers more Mg. Binding energies in other hosts, and the charge levels, are unchecked."], "members": [{"member": "vacancy", "note": "Its charge is −1 at the core and +1 in the perfect crystal.", "r²SCAN": 2.1, "HSE06": 2.06, "dielectric-dependent r²SCAN hybrid": 2.16}, {"member": "C", "note": "Its charge is −1 at the core and −1 in the perfect crystal.", "r²SCAN": 0.26, "HSE06": 0.26, "dielectric-dependent r²SCAN hybrid": 0.28}, {"member": "N", "r²SCAN": 0.54, "HSE06": 0.57, "dielectric-dependent r²SCAN hybrid": 0.64}, {"member": "O", "note": "Its charge is −1 at the core and +1 in the perfect crystal.", "r²SCAN": 1.93, "HSE06": 1.88, "dielectric-dependent r²SCAN hybrid": 1.99}, {"member": "Si", "note": "Its charge is −1 at the core and −1 in the perfect crystal.", "r²SCAN": 0.5, "HSE06": 0.54, "dielectric-dependent r²SCAN hybrid": 0.53}, {"member": "P", "r²SCAN": 0.05, "HSE06": 0.05, "dielectric-dependent r²SCAN hybrid": 0.06}, {"member": "S", "note": "Its charge is −1 at the core and +1 in the perfect crystal.", "r²SCAN": 0.7, "HSE06": 0.63, "dielectric-dependent r²SCAN hybrid": 0.75}, {"member": "Ga", "note": "Its charge is 0 at the core and −1 in the perfect crystal.", "r²SCAN": 1.32, "HSE06": 1.51, "dielectric-dependent r²SCAN hybrid": 1.37}, {"member": "Ge", "note": "Its charge is −1 at the core and −1 in the perfect crystal.", "r²SCAN": 0.51, "HSE06": 0.55, "dielectric-dependent r²SCAN hybrid": 0.54}, {"member": "Se", "note": "Its charge is −1 at the core and +1 in the perfect crystal.", "r²SCAN": 0.44, "HSE06": 0.36, "dielectric-dependent r²SCAN hybrid": 0.48}, {"member": "Sb", "r²SCAN": 0.35, "HSE06": 0.35, "dielectric-dependent r²SCAN hybrid": 0.36}, {"member": "Te", "note": "Its charge is +1 at the core and +1 in the perfect crystal.", "r²SCAN": 0.35, "HSE06": 0.35, "dielectric-dependent r²SCAN hybrid": 0.36}, {"member": "Bi", "r²SCAN": 0.52, "HSE06": 0.51, "dielectric-dependent r²SCAN hybrid": 0.53}], "agreement": {"margin": 0.03, "all methods": {"on_each_member's_sign": {"agree": 13, "disagree": 0}, "on_each_pair's_order": {"agree": 69, "disagree": 0, "too_close_to_tell": 9}}, "HSE06 against r²SCAN": {"on_each_member's_sign": {"agree": 13, "disagree": 0}, "on_each_pair's_order": {"agree": 69, "disagree": 0, "too_close_to_tell": 9}, "mean_difference": 0.00385, "mean_absolute_difference_as_percent_of_the_mean_size": 5.7, "mean_absolute_difference_in_changes_between_members_as_percent_of_their_mean_size": 10.7}, "dielectric-dependent r²SCAN hybrid against r²SCAN": {"on_each_member's_sign": {"agree": 13, "disagree": 0}, "on_each_pair's_order": {"agree": 72, "disagree": 0, "too_close_to_tell": 6}, "mean_difference": 0.0369, "mean_absolute_difference_as_percent_of_the_mean_size": 5.0, "mean_absolute_difference_in_changes_between_members_as_percent_of_their_mean_size": 4.6}}}]}